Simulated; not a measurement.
{"property": "capture of carriers at a defect's level", "host": "β-Si₃N₄", "formula": "Si3N4", "space_group": "P6_3/m", "defect": "vanadium (V, which isn't a vacancy) on a site of Si", "symbol": "V_Si", "level": "(-1/-2)", "series": ["Capture at the levels of V_Si in β-Si₃N₄", "Capture at the (-1/-2) level of V_Si in β-Si₃N₄, alone and with a neighbouring defect", "Capture at the (-1/-2) level of defects on a site of Si in β-Si₃N₄", "Capture at the (-1/-2) level of V on a cation's site, in several hosts"], "method": "Every value is calculated by DFT, and not measured, in our plane-wave PAW DFT code. Each is under its method's name: the screened hybrid HSE06; DD-r²SCAN, which is r²SCAN with a share of 1/ε∞ = 0.248 of unscreened exact exchange; the middle-range hybrid HISS; or plain r²SCAN, whose gap is too narrow. The cell has 168 sites, on r²SCAN's lattice, with one mean-value k-point and smooth cutoffs centred on 480 eV (HSE06 and HISS) and 510 eV (DD-r²SCAN and r²SCAN). Each charge's start came from a search of many sites, shapes and spins in r²SCAN and HSE06. HSE06 relaxed those starts. To find two states that a downhill path joins, one charge's structure is then given the other charge and relaxed. Each method relaxed both states at those spins, and followed each along the line through the minima, with closed shells kept unpolarised. Lower electronic states were searched for at both minima's structures, and not at the other points. The points take a looser SCF tolerance than the default, which moved a test's energy by under 0.2 meV. Where the carrier leaves its orbital on the defect, the difference of the two curves is extended as a straight line. Levels have Kumagai and Oba's correction (Phys. Rev. B 89, 195205), and count from that method's own band edges. The ions beyond the cell are added, as a second vibration that a point charge displaces, to the relaxation energies, Huang–Rhys factors, light, barriers and cross-sections. Cross-sections follow Alkauskas, Yan and Van de Walle (Phys. Rev. B 90, 075202), on each method's anharmonic curves. All take HSE06's electron–phonon coupling with the bands within 26 meV of the edge, uncorrected for the cell's charge, and a point charge's Sommerfeld factor at HSE06's harmonic mean mass. That analysis is by our own code. There is no spin–orbit coupling, dispersion term, vibrational entropy or narrowing of the gap by vibrations.", "lab_check": {"result": "This kind missed most of the marks that were set before it was compared with measurements. Only its levels passed. The figures are HSE06's, mostly for Si, Ge and GaN, and no gate oxide or silicon nitride was checked.", "levels": "Passed in HSE06 and DD-r²SCAN, and missed in the other two. 55 of 57 were found, and missed by 0.13 eV on average (10% of the gap), and by up to 0.67. DD-r²SCAN's missed by 0.13, HISS's by 0.18 and r²SCAN's by 0.28. Differences within a host missed by 0.14 eV, which is 90% of their mean size, though those over 0.2 eV had the right sign in 93% of pairs. The only three in oxides (Ga₂O₃ and ZnO) were all about 0.4 eV too shallow (34 to 71% of their depth). HSE06's gaps of GaN and AlN are 8% too narrow, and the other hybrids' 5 to 16% too wide. Oxides' gaps may be further off.", "relaxation_energies": "Missed. 20 were too large by 0.17 eV on average (53% of the measured mean), as an offset and not a factor, and the other hybrids' were larger still. In GaN about 0.07 eV of that comes from how the measured ones are defined. Changes within a host were good to 28%, and those over 0.1 eV had the right sign in 96% of pairs. Ten phonon energies were 37% too low, largely as they leave out the ions beyond the cell.", "light": "Missed. All 16 energies were too low, by 0.45 eV on average (17%; DD-r²SCAN's missed by 12% and HISS's by 11%) and by up to 1.3 in ZnO, though changes over 0.2 eV within a host all had the right sign. Ten widths in GaN were within 11% on average, but their order was unreliable.", "cross_sections": "Missed badly. 30 of 44 got a value. The 16 that release under three times their relaxation energy were off by a median factor of 10, and by up to 10⁵. The other 14 were off by a median factor of about 6,000, and by up to 10¹⁰ or more, nearly all too low, as were all 7 at attractive centres.", "barriers": "Missed. The cross-sections' own had a value for only 11, which missed by 0.02 eV on average, or as much as their size. Of the 16 classical barriers on the curves, 8 were under 0.1 eV, and the rest were 0.12 to 2.3 eV. So a high barrier or a small cross-section here doesn't show that the real capture is slow."}, "known_error": "A random sample, of 69 levels of 25 defects, was repeated in HSE06 in a cell about twice as large, at one k-point. In gaps over 2 eV the levels moved by 0.3% of the gap on average, the relaxation energies by 1.5% of their mean and the barriers by 5% of theirs. In narrower gaps those were 1.3%, 7% and 27%, the last mostly in a few cases. Cross-sections typically moved under twofold, but at worst by over 10⁵ (in Ge). By the later, fuller set of those repeats, about one in nine distances between the minima, and one in seven Huang–Rhys factors, moved by 10% or more. Searching 26 crossings in all coordinates changed their barriers by about 20% of their mean, and lowered 5 by over 0.1 eV. In a small cell, VASP's HSE06 repeated 172 sums of the two relaxation energies to 0.3% of their mean in the wider gaps, and to 0.5% in the narrower. In one more it ended in another electronic state, and was 55% higher. A barrier that rests on an extended curve is rough. Searching 47 defects again, with three times the random moves, found a state that was over 0.1 eV lower at 5 of their 154 stable charges (3%), all in oxides.", "definitions": "Q is the mass-weighted distance along the straight line from the higher charge's minimum (x = 0) to the lower's (x = 1). A charge's relaxation energy is its energy at the other's structure above its own minimum. Its phonon energy is from the cell's curvature along Q about that minimum, and its Huang–Rhys factor counts the phonons in its relaxation. A barrier on the curves is the least classical energy at which the two states meet, with the carrier at its band's edge. Tunnelling or a crossing off the line can make a real activation energy far lower, and a repulsive centre's field adds to it. Marcus's is (released − λ)²/4λ, for the mean relaxation energy λ, where the two are within twofold. A capture is inverted if it releases more than the final charge's relaxation energy. Light's energies are vertical ones, between the level and that band's edge. They're given where they lie in the gap and both charges keep the carrier on the defect, and don't show that it glows. A width is at half height, for a Gaussian. It takes one vibration along the line for all those in the cell, and so is narrower than they would give wherever soft and stiff ones both take part. A cross-section is for direct capture by many phonons alone, into one final structure, and is the coefficient over √(3kT/m), with the density-of-states mass. It leaves out capture through excited or hydrogen-like states, other vibrations, Auger capture and light, so a real one can be far larger. The carrier is taken to be in its band, though many oxides trap holes by themselves. A host's atom between the sites, with an empty site beside it, has sometimes just swung aside by about 1 Å, with its bonds whole. A small v is a vacancy.", "band_gap_eV": {"HSE06": 5.77, "DD-r²SCAN": 6.95, "HISS": 6.62, "r²SCAN": 4.99}, "level_above_valence_band_eV": {"HSE06": 5.08, "DD-r²SCAN": 5.58, "HISS": 5.5, "r²SCAN": 4.53}, "distance_between_the_minima_u½Å": {"HSE06": 1.07, "DD-r²SCAN": 1.17, "HISS": 1.12, "r²SCAN": 1.06}, "longest_move_of_an_atom_Å": {"HSE06": 0.11, "DD-r²SCAN": 0.12, "HISS": 0.12, "r²SCAN": 0.11}, "part_of_each_relaxation_energy_from_ions_beyond_the_cell_eV": 0.21, "states": [{"charge": -1, "net_spin_μB": 2, "structure_in_HSE06": "One V lies on a 4-fold site of Si, with 4 N at 1.88 to 1.94 Å.", "relaxation_energy_eV": {"HSE06": 0.73, "DD-r²SCAN": 0.82, "HISS": 0.84, "r²SCAN": 0.67}, "phonon_energy_meV": {"HSE06": 63, "DD-r²SCAN": 62, "HISS": 67, "r²SCAN": 60}, "Huang_Rhys_factor": {"HSE06": 9.8, "DD-r²SCAN": 11.0, "HISS": 11.0, "r²SCAN": 9.3}}, {"charge": -2, "net_spin_μB": 3, "structure_in_HSE06": "One V lies on a 4-fold site of Si, with 4 N at 1.98 to 2.00 Å.", "relaxation_energy_eV": {"HSE06": 0.68, "DD-r²SCAN": 0.76, "HISS": 0.79, "r²SCAN": 0.61}, "phonon_energy_meV": {"HSE06": 58, "DD-r²SCAN": 57, "HISS": 61, "r²SCAN": 55}, "Huang_Rhys_factor": {"HSE06": 9.7, "DD-r²SCAN": 11.0, "HISS": 11.0, "r²SCAN": 9.0}}], "electron_capture": {"reaction": "V_Si(-1) + e⁻ → V_Si(-2)", "centre": "repulsive", "energy_released_eV": {"HSE06": 0.68, "DD-r²SCAN": 1.37, "HISS": 1.12, "r²SCAN": 0.45}, "barrier_on_the_curves_eV": {"HSE06": 0.0, "HISS": 0.04, "r²SCAN": 0.01}, "Marcus's_barrier_eV": {"HSE06": 0.0, "DD-r²SCAN": 0.11, "HISS": 0.03, "r²SCAN": 0.01}, "emitted_light_eV": {"DD-r²SCAN": 0.61, "HISS": 0.34}, "absorbed_light_that_frees_the_carrier_eV": {"HSE06": 1.41, "DD-r²SCAN": 2.19, "HISS": 1.96, "r²SCAN": 1.12}, "doubts_on_the_cross_section": "The coupling along the line is very weak, as it is where symmetry forbids it, so other vibrations, or a band just past the edge, may carry the capture.", "direct_multiphonon_cross_section_at_300_K_cm²": {"HSE06": 7.5e-21, "DD-r²SCAN": 9.9e-22, "HISS": 4.1e-21, "r²SCAN": 5.8e-21}, "its_range_among_the_hybrids_in_decades": 0.9, "in_HSE06": {"coupling_eV_per_u½Å": 0.0013, "coupling_taken_at": "V_Si(-2)", "Sommerfeld_factor_at_300_K": 0.0019, "coefficient_at_300_K_cm³_per_s": 1e-13, "cross_section_cm²": {"150 K": 1.2e-21, "450 K": 1.6e-20}, "its_activation_energy_near_300_K_eV": 0.06}}, "hole_capture": {"reaction": "V_Si(-2) + h⁺ → V_Si(-1)", "centre": "attractive", "energy_released_eV": {"HSE06": 5.08, "DD-r²SCAN": 5.58, "HISS": 5.5, "r²SCAN": 4.53}, "barrier_on_the_curves_eV": {"HSE06": "over 2.5", "DD-r²SCAN": "over 2.5", "HISS": "over 2.5", "r²SCAN": "over 2.5"}, "Marcus's_barrier_eV": {"HSE06": "over 2.5", "DD-r²SCAN": "over 2.5", "HISS": "over 2.5", "r²SCAN": "over 2.5"}, "emitted_light_eV": {"HSE06": 4.35, "DD-r²SCAN": 4.76, "HISS": 4.67, "r²SCAN": 3.86}, "its_width_at_0_K_eV": {"HSE06": 0.58, "DD-r²SCAN": 0.6, "HISS": 0.61, "r²SCAN": 0.55}, "absorbed_light_that_frees_the_carrier_eV": {"HSE06": 5.76, "DD-r²SCAN": 6.34, "HISS": 6.29}, "doubts_on_the_cross_section": "In HSE06 the capture releases over three times its relaxation energy, where one vibration gives far too little, and other routes usually take over. An attractive centre often captures much faster through its hydrogen-like states.", "direct_multiphonon_cross_section_at_300_K_cm²": {"HSE06": "under 1e-24", "DD-r²SCAN": "under 1e-24", "HISS": "under 1e-24", "r²SCAN": "under 1e-24"}, "in_HSE06": {"coupling_eV_per_u½Å": 0.015, "coupling_taken_at": "V_Si(-1)", "Sommerfeld_factor_at_300_K": 41.0}}, "agreement_between_methods": {"the_level_lies": {"in the gap's upper half": "HSE06, DD-r²SCAN, HISS and r²SCAN"}, "the_lower_barrier_on_the_curves_is": {"the electron's": "HSE06, DD-r²SCAN, HISS and r²SCAN"}, "the_electron's_capture_is": {"inverted": "HSE06, DD-r²SCAN and HISS", "not inverted": "r²SCAN"}, "the_hole's_capture_is": {"inverted": "HSE06, DD-r²SCAN, HISS and r²SCAN"}, "range_of_λ_among_the_hybrids_as_percent_of_its_mean": 14}, "atoms_in_HSE06": {"orbital_that_takes_the_carrier": "By Löwdin's projections at x = 0.5 and one k-point, which can make like atoms differ, it has 69% on V1 (mostly d), and 1% on the half of the atoms that is furthest from the defect.", "bonds_and_near_distances_that_change_most_Å_from_-1_to_-2": ["N1–V1 1.879 → 1.985", "N4–V1 1.937 → 2.003", "N2–V1 1.926 → 1.984", "N3–V1 1.926 → 1.984", "Si2–N2 1.671 → 1.635", "N3–Si1 1.671 → 1.634"], "columns": "atom | place at x = 0, in Å from the defect's middle | move to x = 1, in Å | moments at x = 0 and 1, in μB | Bader charges likewise", "nearest_atoms": ["V1 | 0.00 0.00 0.00 | -0.03 0.09 0.00 | 1.73 2.40 | 1.78 1.47", "N1 | 1.43 -1.22 0.00 | 0.03 -0.02 0.00 | 0.02 0.06 | -2.20 -2.29", "N2 | -0.14 1.00 -1.64 | 0.04 0.05 -0.09 | 0.04 0.06 | -2.24 -2.33", "N3 | -0.14 1.00 1.64 | 0.04 0.05 0.09 | 0.04 0.06 | -2.24 -2.33", "N4 | -1.58 -1.12 0.00 | -0.05 0.00 0.00 | 0.04 0.05 | -2.22 -2.29", "Si1 | -0.13 -0.03 2.95 | 0.01 -0.01 -0.01 | 0.01 0.05 | 3.19 3.19", "Si2 | -0.13 -0.03 -2.95 | 0.01 -0.01 0.01 | 0.01 0.05 | 3.19 3.19"]}, "curves_in_HSE06": {"columns": "x | Q in u½Å | the cell's energy in eV above its own minimum, of V_Si(-1) | of V_Si(-2). Brackets mark a point that the curve leaves out, as one charge's electrons are changing their state there or before it, and a dash one that wasn't obtained.", "points": ["-2.09 | -2.23 | 2.608 | –", "-1.55 | -1.65 | 1.408 | (2.868)", "-1.03 | -1.10 | 0.608 | (1.930)", "-0.51 | -0.54 | 0.146 | 1.078", "0.00 | 0.00 | 0.000 | 0.471", "0.25 | 0.27 | 0.034 | 0.264", "0.50 | 0.53 | 0.134 | 0.116", "0.75 | 0.80 | 0.298 | 0.029", "1.00 | 1.07 | 0.523 | 0.000", "1.55 | 1.65 | 1.220 | 0.136", "2.16 | 2.30 | 2.292 | 0.591", "2.80 | 2.98 | 3.718 | 1.389", "3.49 | 3.72 | 5.561 | 2.586"]}, "host_crystal": {"primitive_cell_Å": ["0.0000 0.0000 -2.9061", "3.8027 -6.5865 0.0000", "-7.6055 0.0000 0.0000"], "supercell_matrix": [[0, 2, 1], [0, 1, -1], [-4, -1, 0]], "nearest_image_Å": 13.2, "means_over_directions_in_r²SCAN": {"optical_permittivity": 4.02, "static_permittivity": 7.75, "mean_longitudinal_optical_phonon_meV": 130}, "masses_of_one_band_and_valley_in_HSE06": {"electron": {"density_of_states": 0.71, "harmonic_mean": 0.47}, "hole": {"density_of_states": 1.0, "harmonic_mean": 0.96}}}, "run_times": ["HSE06 relaxation and search for lower electronic states in our DFT code, 3 runs (168 atoms): 22 to 36 s each on one H200.", "HSE06 in our DFT code: both charges' relaxations, the points of both curves, and the searches for lower electronic states (168 atoms): 211 s on one H200.", "HSE06 relaxation of the perfect supercell, and band edges in the primitive cell, in our DFT code (168 atoms): 27 s on one H200.", "HSE06 electron–phonon couplings with the band edges in our DFT code (168 atoms): 129 s on one H200.", "DD-r²SCAN in our DFT code: both charges' relaxations, the points of both curves, and the searches for lower electronic states (168 atoms): 284 s on one H200.", "DD-r²SCAN relaxation of the perfect supercell, and band edges in the primitive cell, in our DFT code (168 atoms): 17 s on one H200.", "HISS in our DFT code: both charges' relaxations, the points of both curves, and the searches for lower electronic states (168 atoms): 284 s on one H200.", "HISS relaxation of the perfect supercell, and band edges in the primitive cell, in our DFT code (168 atoms): 37 s on one H200.", "r²SCAN in our DFT code: both charges' relaxations, the points of both curves, and the searches for lower electronic states (168 atoms): 579 s on 32 vCPUs (AMD EPYC).", "r²SCAN relaxation of the perfect supercell, and band edges in the primitive cell, in our DFT code (168 atoms): 12 s on 32 vCPUs (AMD EPYC)."]}